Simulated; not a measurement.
{"formula": "Li2CaTa2O7", "space_group": "Cmcm", "property": "Seebeck coefficient against doping and temperature", "of": {"carriers": "holes"}, "method": {"name": "Boltzmann equation at a constant relaxation time, on r²SCAN's bands with spin–orbit coupling", "program": "The DFT code and BoltzTraP2 26.3.1", "known_error": "In our only tests with gaps over 1 eV in r²SCAN, on three oxides and TiCoSb, whose gaps reach 2.2 eV, it fell short of all 14 measured coefficients, typically by a third. Our checks add no k-points between the lines that a note describes, so a value can occasionally be off by several times what they show, above all where many bands cross near an edge, as in a supercell."}, "notes": ["Each mass is that of one parabolic band with as many holes and the same conductivity or Seebeck coefficient.", "The values without an axis are for grains of all orientations side by side.", "While one sign of carrier conducts, the coefficient depends on how the relaxation time changes with energy, and not on its length. The second set of values has scattering in proportion to the density of states, which in doped crystals missed measurements by more, nearly always falling short, and sometimes had the wrong sign.", "Doping only moves the Fermi level in the static crystal's bands, which is crude at 10²¹ per cm³. Phonon drag and polarons are left out, and whether the crystal can be so doped or so heated isn't calculated.", "The remaining notes are on the crystal's structure and ground state.", "A real form can lie above another if it is made at high pressure or temperature. DFT can also misrank two forms, as r²SCAN puts rutile above anatase, and hcp Co above bcc.", "In a wide-gap oxide of Ti, V, Nb, Ta, Mo or W, the gap in r²SCAN is typically 0 to 15% below the measured edge of absorption, by our tests."], "caution": "Some of these results are doubtful; see the notes after them.", "structure": {"cell": {"a": 18.077, "b": 5.511, "c": 5.529}, "sites": [["Li", "8e", 0.237, 0, 0], ["Ca", "4c", 0, 0.2499, 0.25], ["Ta", "8g", 0.1127, 0.7461, 0.25], ["O", "4c", 0, 0.8312, 0.25], ["O", "8e", 0.1198, 0, 0], ["O", "8e", 0.4158, 0, 0], ["O", "8g", 0.2147, 0.6961, 0.25]], "relaxed_in": "r²SCAN", "starting_structure": "a calculated one from the Materials Project"}, "values": {"net_doping_per_cm3": [1e+18, 1e+19, 1e+20, 1e+21], "seebeck_coefficient_microvolt_per_K": {"300 K": [759, 561, 364, 181], "600 K": [849, 651, 453, 258], "900 K": [888, 690, 492, 294]}, "seebeck_coefficient_with_scattering_by_density_of_states_microvolt_per_K": {"300 K": [673, 475, 280, 114], "600 K": [801, 603, 406, 220], "900 K": [861, 662, 465, 271]}, "seebeck_coefficient_by_axis_microvolt_per_K": {"a": {"300 K": [721, 523, 327, 143], "600 K": [820, 622, 424, 232], "900 K": [875, 677, 479, 284]}, "b": {"300 K": [792, 594, 397, 207], "600 K": [870, 672, 474, 277], "900 K": [899, 701, 503, 304]}, "c": {"300 K": [767, 569, 372, 187], "600 K": [850, 651, 453, 258], "900 K": [886, 688, 489, 292]}}, "conductivity_over_relaxation_time_1e18_per_ohm_m_s": {"300 K": [0.0056, 0.055, 0.55, 4.8], "600 K": [0.004, 0.04, 0.39, 3.8], "900 K": [0.0034, 0.034, 0.34, 3.3]}, "conductivity_over_relaxation_time_by_axis_1e18_per_ohm_m_s": {"a": {"300 K": [0.0053, 0.052, 0.51, 3.9], "600 K": [0.0028, 0.028, 0.28, 2.5], "900 K": [0.0022, 0.022, 0.21, 2.1]}, "b": {"300 K": [0.0043, 0.043, 0.43, 4.2], "600 K": [0.0039, 0.039, 0.39, 3.8], "900 K": [0.0036, 0.036, 0.36, 3.5]}, "c": {"300 K": [0.0071, 0.07, 0.7, 6.3], "600 K": [0.0052, 0.052, 0.52, 5.0], "900 K": [0.0044, 0.044, 0.44, 4.3]}}, "fermi_level_below_the_valence_band_top_eV": {"300 K": [-0.16, -0.1, -0.04, 0.03], "600 K": [-0.39, -0.27, -0.15, -0.03], "900 K": [-0.64, -0.46, -0.28, -0.1]}, "conductivity_mass_in_electron_masses": {"300 K": [5.1, 5.1, 5.2, 5.9], "600 K": [7.1, 7.1, 7.1, 7.5], "900 K": [8.3, 8.3, 8.4, 8.6]}, "seebeck_mass_in_electron_masses": {"300 K": [7.8, 7.8, 7.9, 8.1], "600 K": [7.9, 7.9, 7.9, 7.8], "900 K": [7.1, 7.1, 7.1, 7.0]}, "highest_power_factor_over_relaxation_time_1e10_W_per_m_K2_s": {"300 K": 16, "600 K": 25, "900 K": 29}, "doping_at_that_power_factor_per_cm3": {"300 K": 1e+21, "600 K": 1e+21, "900 K": 1e+21}, "seebeck_coefficient_at_that_power_factor_microvolt_per_K": {"300 K": 181, "600 K": 258, "900 K": 294}, "gap_of_these_bands_eV": 3.12}, "ground_state": {"method": "r²SCAN", "program": "dft", "energy_above_hull_meV_per_atom": 6, "magnetic_order": "none"}, "notes_on_the_results": {"notes": ["The holes are so heavy that they may hop rather than move in bands, which the calculation assumes.", "The bands have a gap of 3.12 eV, against a gap of 3.13 eV without spin–orbit coupling.", "Within 0.3 eV of their top, the valence bands have maxima at the zone-boundary point k = (1, 0, 0) (one valley), at the zone-boundary point k = (1, 0, 0) (one valley, 0.03 eV lower), at a point near k = (0.5, 0.5, 0.28) (2 valleys, 0.04 eV lower), at the zone-boundary point k = (1, 0, 0) (one valley, 0.09 eV lower) and further off at other points. Here k is in the reciprocal axes of the conventional cell. Valleys with a barrier of under 15 meV between them count as one. Where two bands cross, the interpolation can make the crossing look like a valley.", "The sums count the calculated bands' states within 1.2 eV of the band edges, with BoltzTraP2's limit on the Fermi function's argument (fd._FD_XMAX) set to 60. For the second set, our script finds the mean squared velocity at each energy in bins of 0.005 meV, on up to eight randomly shifted k-meshes.", "BoltzTraP2 interpolated the bands from 260 k-points that symmetry leaves distinct, and misses further points near the edges by about 1 meV. The crystal's lattice planes lie up to 9.0 Å apart, so each k-point near a band edge was put on a line of 12 across the zone, at right angles to those planes. As a check, the sums were repeated with lines of half as many, and with a Fourier series that is smoother from one line to the next, each time with other random shifts. That changes the given tables of Seebeck coefficients and conductivities by 3% or less, with a coefficient's size taken as at least 86 μV/K and at most 500.", "The highest power factor is sought among the dopings of 10¹⁷ to 10²¹ per cm³ that give the coefficient the carriers' own sign, and leave the Fermi level within 0.5 eV of the gap. At 300, 600 and 900 K it is still rising at one of those limits.", "The remaining notes are on the crystal's structure and ground state.", "The crystal lies 6 meV per atom above another structure of this formula, one from the Materials Project in space group Pnma."]}, "run_times": {"this_property": ["r²SCAN+SOC single point with band energies, 3 runs (24 atoms, 36 k-points): from 15 s (bands at 40 k-points) to 56 s (bands at 64 k-points) on 16 vCPUs, summing to 95 s.", "r²SCAN+SOC single point with band energies (24 atoms, 36 k-points, bands at 123 k-points): 92 s on 16 vCPUs (Intel Xeon).", "BoltzTraP2, band interpolation and Boltzmann transport, 3 runs (24 atoms, 18 bands): from 35 s (260 irreducible k-points) to 41 s (177 irreducible k-points) on 4 vCPUs (AMD EPYC), summing to 1.9 min.", "BoltzTraP2, band interpolation and search for valleys (24 atoms, 18 bands, 143 irreducible k-points): 5 s on 4 vCPUs (AMD EPYC).", "Together these used 58 vCPU-minutes."]}}